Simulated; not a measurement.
{"formula": "MnPdAs", "space_group": "P-62m", "property": "Raman spectrum", "method": {"name": "harmonic modes at Γ, from force constants by displacements in r²SCAN", "program": "The DFT code, with our own scripts for the modes and their symmetries", "known_error": "In our tests on 8 metals, half of 23 measured Raman lines were met within 2.1%, but three were 13 to 15% off."}, "notes": ["Only a few kinds of bond are examined in naming a mode's motion, so it may also stretch others.", "The lines' areas aren't calculated.", "Scattering by magnons is left out.", "The k-points can move a metal's low modes far: in our tests a denser mesh raised one by half in one metal, and made a large imaginary one real in another.", "The remaining notes are on the crystal's structure and ground state.", "A non-collinear magnetic order, of which none was calculated, may be lower.", "r²SCAN can give a metal moments that are too large, or that the real one lacks, and can choose the wrong order.", "r²SCAN's large moments on Mn made several metals' volumes over 5% too large in our tests."], "caution": "Some of these results are doubtful; see the notes after them.", "values": {"lines_allowed_by_symmetry": 10, "strongest_line_cm-1": null, "strongest_line_percent_of_area": null, "strongest_line_efficiency_1e-9_per_cm_per_sr": null, "total_efficiency_1e-9_per_cm_per_sr": null, "lines": [{"frequency_cm-1": 30, "symmetry": "E′", "kinetic_energy_and_motion": "Pd 67%, As 32%"}, {"frequency_cm-1": 63, "symmetry": "E″", "kinetic_energy_and_motion": "Pd 99%"}, {"frequency_cm-1": 107, "symmetry": "E′", "kinetic_energy_and_motion": "Mn 87%"}, {"frequency_cm-1": 118, "symmetry": "E′", "kinetic_energy_and_motion": "Mn 61%, Pd 32%"}, {"frequency_cm-1": 120, "symmetry": "A1′", "kinetic_energy_and_motion": "Mn 64%, Pd 36%"}, {"frequency_cm-1": 131, "symmetry": "E″", "kinetic_energy_and_motion": "Mn 99%"}, {"frequency_cm-1": 156, "symmetry": "A1′", "kinetic_energy_and_motion": "Pd 64%, Mn 36%"}, {"frequency_cm-1": 181, "symmetry": "E′", "kinetic_energy_and_motion": "As 68%, Mn 23%; stretches Pd–As"}, {"frequency_cm-1": 212, "symmetry": "E′", "kinetic_energy_and_motion": "As 76%, Pd 19%; stretches Pd–As"}, {"frequency_cm-1": 223, "symmetry": "E′", "kinetic_energy_and_motion": "As 73%, Pd 26%; stretches Pd–As"}], "optical_modes_by_where_symmetry_allows_them": {"Raman": "2A1′ + 2E″", "infrared": "3A2″", "Raman and infrared": "6E′", "neither Raman nor infrared": "A1″ + 2A2′"}}, "structure": {"cell": {"a": 6.66, "c": 3.781}, "sites": [["Mn", "3f", 0.4046, 0, 0], ["Pd", "3g", 0.7376, 0, 0.5], ["As", "1a", 0, 0, 0], ["As", "2d", "1/3", "2/3", 0.5]], "relaxed_in": "r²SCAN", "starting_structure": "a calculated one from the Materials Project"}, "ground_state": {"method": "r²SCAN", "program": "dft", "energy_above_hull_meV_per_atom": 30, "magnetic_order": "ferromagnetic", "kind_of_order_is_decided_in_this_method": false}, "notes_on_the_results": {"notes": ["In r²SCAN the crystal has no gap, so any laser would be in resonance.", "In its harmonic spectrum, by frozen waves, a mode at Γ or on the zone's boundary is too soft, beside the calculation's noise, to be sure of its frequency or that it's real.", "The remaining notes are on the crystal's structure and ground state.", "The magnetic order is undecided, since the lowest states are too close to rank with confidence."]}, "run_times": {"this_property": ["r²SCAN finite-difference Γ-point phonons with their ground state (9 atoms, 832 k-points, spin-polarised): 12 min on 16 vCPUs (AMD EPYC)."]}}